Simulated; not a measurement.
{"formula": "Co4Pt5", "space_group": "I4/mmm", "property": "dilute substitutional solute", "of": {"solute": "Fe"}, "method": {"name": "r²SCAN supercell, relaxed in a fixed cell and corrected for its strain", "program": "dft", "known_error": "In pure non-magnetic metals, plain r²SCAN missed 22 measured heats of solution by 0.13 eV on average and up to 0.5, 32 changes of volume by 0.6 Å³ and up to 3.8, with transition metals' the worst, and 18 bindings with a vacancy by 0.07 eV and up to 0.2, and all three heats at saturation were 0.3 to 0.7 eV too high; no compound was checked; no magnet was checked in this functional."}, "notes": ["One atom of Fe took the place of one of Co or Pt in a ferromagnetic supercell of 72 atoms that repeats every 11.0 Å, and the atoms were relaxed in the fixed cell. Each of three unlike sites was calculated.", "An element's sites are numbered in the order in which the structure lists them.", "The values leave out spin–orbit coupling.", "The remaining notes are on the crystal's structure and ground state.", "r²SCAN puts the magnetic metals Cr, Fe and Co too low in energy beside many of their compounds, so one that has been made can seem unstable, most of all where that element is among its competing phases.", "r²SCAN can give a metal moments that are too large, or that the real one lacks, and can choose the wrong order."], "structure": {"cell": {"a": 8.137, "c": 3.7}, "sites": [["Co", "8h", 0.3247, 0.3247, 0], ["Pt", "2a", 0, 0, 0], ["Pt", "8i", 0.3235, 0, 0]], "relaxed_in": "r²SCAN", "starting_structure": "a calculated one from the Alexandria database"}, "values": {"replaces": "Co", "heat_of_solution_from_its_element_eV": -0.64, "chemical_potential_of_the_replaced_atom_for_that_heat_from_its_element_eV": -0.1, "heat_of_solution_at_saturation_eV": 0.13, "change_of_volume_Å3_per_solute_atom": 2.3, "solute_moment_μB": 3.3}, "ground_state": {"method": "r²SCAN", "program": "dft", "energy_above_hull_meV_per_atom": 38, "magnetic_order": "ferromagnetic"}, "notes_on_the_results": {"notes": ["Its heat of solution on Co is −0.64 eV, counted from ferromagnetic bcc Fe (space group Im-3m), so dissolving it gives off heat. By these energies the host lies above a mixture of other phases, and so can't grow in equilibrium. The conditions that those would set stand in for its growth, with a chemical potential, counted from the element at 0 K, of −0.10 eV for Co. The heat would be −0.53 eV on Pt1 and −0.31 eV on Pt2. At saturation the heat on Co is 0.13 eV, with chemical potentials, counted from the elements at 0 K, of −0.77 eV for Fe and −0.10 eV for Co, in equilibrium with solid Co₃Pt from the Materials Project, solid Co₂Pt₃ from Alexandria and solid FeCo₂Pt₆ (structure by analogy). That heat depends on how stable solid Co₂Pt₃ and solid FeCo₂Pt₆ really are, for which only a predicted structure was used. The higher the heat at saturation, the less dissolves. The host lies 38 meV per atom above its competing phases of other formulas, and is taken as level with them for the chemical potentials, which is a convention: setting them by the host and some of those phases could move a heat by many times that much. r²SCAN puts the magnetic metal Fe too low in energy beside many of its compounds, so a heat that is counted from it may be some tenths of an eV too high, above all where the solute loses its moment.", "With the Fe on Co, relaxing moves the nearest atoms: 4 Co by 0.03 Å outwards on average; 8 Pt by under 0.01 Å on average. The Fe ends 0.04 Å off the site, and as nearest neighbours has 4 Co at 2.60 to 2.84 Å and 8 Pt at 2.62 to 2.70 Å. By the cell's stress and the host's bulk modulus, each atom of Fe would swell the crystal by 2.3 Å³, or 17% of a mean atom's volume. The solute is set against the supercell relaxed without it, which lies 0.04 eV above the undistorted crystal. The Fe has a moment of 3.34 μB, along the host's. It changes the crystal's net moment by +1.10 μB.", "On Pt1 the Fe would change the volume by −2.9 Å³, has a moment of 3.34 μB along the host's, and has 4 Pt at 2.55 Å and 8 Co at 2.70 to 2.73 Å. On Pt2 it would change the volume by −3.7 Å³, has a moment of 3.28 μB along the host's, and has 6 Pt at 2.59 to 2.85 Å and 6 Co at 2.63 Å.", "No site between the atoms was calculated. Each cell was relaxed again after the Fe had been pushed 0.3 Å off its place, so that no symmetry could hold it. That lowered the cell's energy by 0.04 eV for the lone Fe on Pt1, and the results above are for that form. A lower form may still have been missed. Zero-point motion and the entropy of vibrations are left out."]}, "run_times": {"this_property": ["Choice of a supercell: 2 s on 16 vCPUs (Intel Xeon).", "r²SCAN single point, 15 runs (spin-polarised): from 48 s (72 atoms, 16 k-points) to 14 min (72 atoms, 144 k-points) on 16 vCPUs (AMD EPYC), summing to 66 min.", "r²SCAN single point, 2 runs (72 atoms, 144 k-points, spin-polarised): 32 to 33 min each on 32 vCPUs (Intel Xeon).", "r²SCAN relaxation in a fixed cell, 10 runs (72 atoms, 16 k-points, spin-polarised): from 90 s (5 steps) to 12 min (8 steps) on 16 vCPUs (AMD EPYC), summing to 49 min.", "Together these used 65 vCPU-hours.", "Its runs, timed or not, include those on the perfect crystal, but not any shared ones behind its elements' energies and its competing phases."]}}